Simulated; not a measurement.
{"formula": "BaGe2As2", "space_group": "P4_2mc", "property": "effective masses", "method": {"name": "r²SCAN+rVV10 without spin–orbit coupling or phonons, as the bare bands' conductivity masses, averaged over each edge's carriers at 300 K", "program": "The DFT code and BoltzTraP2 26.3.1"}, "notes": ["A carrier's mass is the harmonic mean over directions.", "The distance to the next band is the least at one k-point, among the states within 0.1 eV of the edge.", "Coordinates of k are in the reciprocal axes of the conventional cell."], "caution": "Some of these results are doubtful; see the notes after them.", "structure": {"cell": {"a": 7.815, "c": 8.663}, "sites": [["Ba", "2a", 0, 0, 0], ["Ba", "2c", 0, 0.5, 0.023], ["Ge", "4e", 0.1633, 0.5, 0.6076], ["Ge", "4e", 0.3346, 0.5, 0.3673], ["As", "8f", 0.2307, 0.2457, 0.7555]], "relaxed_in": "r²SCAN+rVV10", "starting_structure": "a measured one from the Crystallography Open Database"}, "values": {"electron_mass_mₑ": 0.32, "electron_masses_by_direction_mₑ": {"in the ab plane": 0.27, "along c": 0.51}, "electron_density_of_states_mass_mₑ": 0.81, "effective_density_of_conduction_states_at_300_K_per_cm3": 1.8e+19, "conduction_bottom_at": "near k = (0.3, 0, 0)", "distance_to_the_next_conduction_band_eV": 0.44, "hole_mass_mₑ": 0.3, "hole_masses_by_direction_mₑ": {"in the ab plane": 0.3, "along c": 0.31}, "hole_density_of_states_mass_mₑ": 0.29, "effective_density_of_valence_states_at_300_K_per_cm3": 3.8e+18, "valence_top_at": "Γ", "distance_to_the_next_valence_band_eV": 0.74}, "ground_state": {"method": "r²SCAN+rVV10", "program": "dft", "energy_above_hull_meV_per_atom": 0, "magnetic_order": "none"}, "notes_on_the_results": {"notes": ["The gap of these bands, 0.39 eV, is well under HSE06's with spin–orbit coupling, 0.70, so a light band's mass is probably too light.", "The remaining notes are on the crystal's structure and ground state.", "In r²SCAN+rVV10, a gap as narrow as this crystal's is often half the real one, or less."], "on_the_method": {"known_error": "These bands' gap is far from HSE06's, which our tests don't cover, and a light band's mass can then be off by a factor of two or more."}}, "run_times": {"this_property": ["r²SCAN+rVV10 single point with band energies, 6 runs (20 atoms, 48 k-points): from 16 s (bands at 18 k-points) to 2.5 min (bands at 249 k-points) on 16 vCPUs (AMD EPYC), summing to 9.2 min.", "r²SCAN+rVV10 single point with band energies (20 atoms, 48 k-points, bands at 1 k-point): 32 s on 4 vCPUs (AMD EPYC).", "BoltzTraP2, band interpolation and Boltzmann transport (20 atoms, 5 bands, 537 irreducible k-points): 6 s on 4 vCPUs (Intel Xeon).", "Together these used 2.5 vCPU-hours."]}}